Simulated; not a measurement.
{"property": "capture of carriers at a defect's level", "host": "bixbyite Y₂O₃", "formula": "Y2O3", "space_group": "Ia-3", "defect": "Al on a site of Y", "symbol": "Al_Y", "level": "(+2/+1)", "lies_on": "site 2 of Y's 2 kinds (6 O at a mean 2.28 Å in the crystal)", "series": ["Capture at the levels of Al_Y in bixbyite Y₂O₃", "Capture at the (+2/+1) level of Al_Y in bixbyite Y₂O₃, alone and with a neighbouring defect", "Capture at the (+2/+1) level of defects on a site of Y in bixbyite Y₂O₃", "Capture at the (+2/+1) level of Al on a cation's site, in several hosts"], "method": "Every value is calculated by DFT, and not measured, in our plane-wave PAW DFT code. Each is under its method's name: the screened hybrid HSE06; DD-r²SCAN, which is r²SCAN with a share of 1/ε∞ = 0.267 of unscreened exact exchange; the middle-range hybrid HISS; or plain r²SCAN, whose gap is too narrow. The cell has 160 sites, on r²SCAN's lattice, with one mean-value k-point and smooth cutoffs centred on 510 eV (HSE06 and HISS) and 540 eV (DD-r²SCAN and r²SCAN). Each charge's start came from a search of many sites, shapes and spins in r²SCAN and HSE06, on an earlier build. HSE06 relaxed those starts. To find two states that a downhill path joins, one charge's structure is then given the other charge and relaxed. Each method relaxed both states at those spins, and followed each along the line through the minima, with closed shells kept unpolarised. Lower electronic states were searched for at both minima's structures, and not at the other points. The points take a looser SCF tolerance than the default, which moved a test's energy by under 0.2 meV. Where the carrier leaves its orbital on the defect, the difference of the two curves is extended as a straight line. Levels have Kumagai and Oba's correction (Phys. Rev. B 89, 195205), and count from that method's own band edges. The ions beyond the cell are added, as a second vibration that a point charge displaces, to the relaxation energies, Huang–Rhys factors, light, barriers and cross-sections. Cross-sections follow Alkauskas, Yan and Van de Walle (Phys. Rev. B 90, 075202), on each method's anharmonic curves. All take HSE06's electron–phonon coupling with the bands within 26 meV of the edge, uncorrected for the cell's charge, and a point charge's Sommerfeld factor at HSE06's harmonic mean mass. That analysis is by our own code. There is no spin–orbit coupling, dispersion term, vibrational entropy or narrowing of the gap by vibrations.", "lab_check": {"result": "This kind missed most of the marks that were set before it was compared with measurements. Only its levels passed. The figures are HSE06's, mostly for Si, Ge and GaN, and no gate oxide or silicon nitride was checked.", "levels": "Passed in HSE06 and DD-r²SCAN, and missed in the other two. 55 of 57 were found, and missed by 0.13 eV on average (10% of the gap), and by up to 0.67. DD-r²SCAN's missed by 0.13, HISS's by 0.18 and r²SCAN's by 0.28. Differences within a host missed by 0.14 eV, which is 90% of their mean size, though those over 0.2 eV had the right sign in 93% of pairs. The only three in oxides (Ga₂O₃ and ZnO) were all about 0.4 eV too shallow (34 to 71% of their depth). HSE06's gaps of GaN and AlN are 8% too narrow, and the other hybrids' 5 to 16% too wide. Oxides' gaps may be further off.", "relaxation_energies": "Missed. 20 were too large by 0.17 eV on average (53% of the measured mean), as an offset and not a factor, and the other hybrids' were larger still. In GaN about 0.07 eV of that comes from how the measured ones are defined. Changes within a host were good to 28%, and those over 0.1 eV had the right sign in 96% of pairs. Ten phonon energies were 37% too low, largely as they leave out the ions beyond the cell.", "light": "Missed. All 16 energies were too low, by 0.45 eV on average (17%; DD-r²SCAN's missed by 12% and HISS's by 11%) and by up to 1.3 in ZnO, though changes over 0.2 eV within a host all had the right sign. Ten widths in GaN were within 11% on average, but their order was unreliable.", "cross_sections": "Missed badly. 30 of 44 got a value. The 16 that release under three times their relaxation energy were off by a median factor of 10, and by up to 10⁵. The other 14 were off by a median factor of about 6,000, and by up to 10¹⁰ or more, nearly all too low, as were all 7 at attractive centres.", "barriers": "Missed. The cross-sections' own had a value for only 11, which missed by 0.02 eV on average, or as much as their size. Of the 16 classical barriers on the curves, 8 were under 0.1 eV, and the rest were 0.12 to 2.3 eV. So a high barrier or a small cross-section here doesn't show that the real capture is slow."}, "known_error": "A random sample, of 69 levels of 25 defects, was repeated in HSE06 in a cell about twice as large, at one k-point. In gaps over 2 eV the levels moved by 0.3% of the gap on average, the relaxation energies by 1.5% of their mean and the barriers by 5% of theirs. In narrower gaps those were 1.3%, 7% and 27%, the last mostly in a few cases. Cross-sections typically moved under twofold, but at worst by over 10⁵ (in Ge). By the later, fuller set of those repeats, about one in nine distances between the minima, and one in seven Huang–Rhys factors, moved by 10% or more. Searching 26 crossings in all coordinates changed their barriers by about 20% of their mean, and lowered 5 by over 0.1 eV. In a small cell, VASP's HSE06 repeated 172 sums of the two relaxation energies to 0.3% of their mean in the wider gaps, and to 0.5% in the narrower. In one more it ended in another electronic state, and was 55% higher. A barrier that rests on an extended curve is rough. Searching 61 defects again, with three times the random moves, found a lower state at 7 of their 183 stable charges (4%).", "definitions": "Q is the mass-weighted distance along the straight line from the higher charge's minimum (x = 0) to the lower's (x = 1). A charge's relaxation energy is its energy at the other's structure above its own minimum. Its phonon energy is from the cell's curvature along Q about that minimum, and its Huang–Rhys factor counts the phonons in its relaxation. A barrier on the curves is the least classical energy at which the two states meet, with the carrier at its band's edge. Tunnelling or a crossing off the line can make a real activation energy far lower, and a repulsive centre's field adds to it. Marcus's is (released − λ)²/4λ, for the mean relaxation energy λ, where the two are within twofold. A capture is inverted if it releases more than the final charge's relaxation energy. Light's energies are vertical ones, between the level and that band's edge. They're given where they lie in the gap and both charges keep the carrier on the defect, and don't show that it glows. A width is at half height, for a Gaussian. It takes one vibration along the line for all those in the cell, and so is narrower than they would give wherever soft and stiff ones both take part. A cross-section is for direct capture by many phonons alone, into one final structure, and is the coefficient over √(3kT/m), with the density-of-states mass. It leaves out capture through excited or hydrogen-like states, other vibrations, Auger capture and light, so a real one can be far larger. The carrier is taken to be in its band, though many oxides trap holes by themselves. A host's atom between the sites, with an empty site beside it, has sometimes just swung aside by about 1 Å, with its bonds whole. A small v is a vacancy.", "notes_with_values_in_HSE06_unless_they_name_another_method": ["In this host HSE06 traps a hole with no defect, about 0.13 eV from its band's edge. So a defect binds one only by as much as its level is deeper than that.", "Some of these results are doubtful; see the notes after them."], "band_gap_eV": {"HSE06": 5.66, "DD-r²SCAN": 6.82, "HISS": 6.42, "r²SCAN": 4.67}, "level_above_valence_band_eV": {"HSE06": 0.63, "DD-r²SCAN": 1.38, "HISS": 1.16, "r²SCAN": -0.03}, "distance_between_the_minima_u½Å": {"HSE06": 2.6, "DD-r²SCAN": 2.69, "HISS": 2.73, "r²SCAN": 2.2}, "longest_move_of_an_atom_Å": {"HSE06": 0.15, "DD-r²SCAN": 0.16, "HISS": 0.16, "r²SCAN": 0.12}, "part_of_each_relaxation_energy_from_ions_beyond_the_cell_eV": 0.29, "states": [{"charge": 2, "net_spin_μB": 2, "structure_in_HSE06": "One Al lies 0.30 Å from a 6-fold site of Y, with 4 O at 1.82 to 1.85 Å.", "relaxation_is_a_rough_one_from_an_extended_curve_in": "HSE06 and r²SCAN", "relaxation_energy_eV": {"HSE06": 1.08, "DD-r²SCAN": 1.26, "HISS": 1.33, "r²SCAN": 0.63}, "phonon_energy_meV": {"HSE06": 32, "DD-r²SCAN": 34, "HISS": 34, "r²SCAN": 28}, "Huang_Rhys_factor": {"HSE06": 28.0, "DD-r²SCAN": 33.0, "HISS": 34.0, "r²SCAN": 16.0}}, {"charge": 1, "net_spin_μB": 1, "structure_in_HSE06": "One Al lies on a 6-fold site of Y, with 4 O at 1.83 to 1.88 Å.", "relaxation_energy_eV": {"HSE06": 1.17, "DD-r²SCAN": 1.37, "HISS": 1.42, "r²SCAN": 0.72}, "phonon_energy_meV": {"HSE06": 36, "DD-r²SCAN": 36, "HISS": 37, "r²SCAN": 33}, "Huang_Rhys_factor": {"HSE06": 29.0, "DD-r²SCAN": 33.0, "HISS": 35.0, "r²SCAN": 17.0}}], "electron_capture": {"reaction": "Al_Y(+2) + e⁻ → Al_Y(+1)", "centre": "attractive", "energy_released_eV": {"HSE06": 5.03, "DD-r²SCAN": 5.43, "HISS": 5.26, "r²SCAN": 4.7}, "barrier_rests_on_an_extended_curve_in": "HSE06, DD-r²SCAN, HISS and r²SCAN", "barrier_on_the_curves_eV": {"HSE06": "over 2.5", "DD-r²SCAN": "over 2.5", "HISS": "over 2.5", "r²SCAN": "over 2.5"}, "Marcus's_barrier_eV": {"HSE06": "over 2.5", "DD-r²SCAN": "over 2.5", "HISS": "over 2.5", "r²SCAN": "over 2.5"}, "emitted_light_eV": {"HSE06": 3.86, "DD-r²SCAN": 4.06, "HISS": 3.84, "r²SCAN": 3.98}, "its_width_at_0_K_eV": {"DD-r²SCAN": 0.57, "HISS": 0.58, "r²SCAN": 0.41}, "absorbed_light_that_frees_the_carrier_eV": {"DD-r²SCAN": 6.69}, "doubts_on_the_cross_section": "In HSE06 the capture releases over three times its relaxation energy, where one vibration gives far too little, and other routes usually take over. The coupling was taken at a minimum beyond the stretch over which the curves follow one orbital, so it may be another orbital's. An attractive centre often captures much faster through its hydrogen-like states.", "direct_multiphonon_cross_section_at_300_K_cm²": {"HSE06": "under 1e-24", "DD-r²SCAN": "under 1e-24", "HISS": "under 1e-24", "r²SCAN": "under 1e-24"}, "in_HSE06": {"coupling_eV_per_u½Å": 0.0051, "coupling_taken_at": "Al_Y(+2)", "Sommerfeld_factor_at_300_K": 18.0}}, "hole_capture": {"reaction": "Al_Y(+1) + h⁺ → Al_Y(+2)", "centre": "repulsive", "energy_released_eV": {"HSE06": 0.63, "DD-r²SCAN": 1.38, "HISS": 1.16, "r²SCAN": -0.03}, "barrier_rests_on_an_extended_curve_in": "HSE06, DD-r²SCAN and r²SCAN", "barrier_on_the_curves_eV": {"HSE06": 0.05, "DD-r²SCAN": 0.0, "HISS": 0.01}, "Marcus's_barrier_eV": {"HSE06": 0.06, "DD-r²SCAN": 0.0, "HISS": 0.01, "r²SCAN": 0.18}, "emitted_light_eV": {"DD-r²SCAN": 0.12}, "absorbed_light_that_frees_the_carrier_eV": {"HSE06": 1.8, "DD-r²SCAN": 2.75, "HISS": 2.58, "r²SCAN": 0.69}, "doubts_on_the_cross_section": "The coupling was taken at a minimum beyond the stretch over which the curves follow one orbital, so it may be another orbital's.", "direct_multiphonon_cross_section_at_300_K_cm²": {"HSE06": 7.3e-20, "DD-r²SCAN": 5.5e-19, "HISS": 4.3e-19, "r²SCAN": 2.2e-22}, "its_range_among_the_hybrids_in_decades": 0.9, "in_HSE06": {"coupling_eV_per_u½Å": 0.0084, "coupling_taken_at": "Al_Y(+2)", "Sommerfeld_factor_at_300_K": 0.00023, "coefficient_at_300_K_cm³_per_s": 5e-13, "cross_section_cm²": {"150 K": 3.6e-21, "450 K": 3.1e-19}, "its_activation_energy_near_300_K_eV": 0.1}}, "agreement_between_methods": {"the_level_lies": {"in the gap's lower half": "HSE06, DD-r²SCAN and HISS", "outside the gap": "r²SCAN"}, "the_lower_barrier_on_the_curves_is": {"the hole's": "HSE06, DD-r²SCAN, HISS and r²SCAN"}, "the_electron's_capture_is": {"inverted": "HSE06, DD-r²SCAN, HISS and r²SCAN"}, "the_hole's_capture_is": {"not inverted": "HSE06, HISS and r²SCAN", "inverted": "DD-r²SCAN"}, "range_of_λ_among_the_hybrids_as_percent_of_its_mean": 20}, "atoms_in_HSE06": {"orbital_that_takes_the_carrier": "By Löwdin's projections at x = 0.5 and one k-point, which can make like atoms differ, it has 63% on O6 (mostly p), 8% on O4 (mostly p) and 8% on O7 (mostly p), and 2% on the half of the atoms that is furthest from the defect.", "bonds_and_near_distances_that_change_most_Å_from_+2_to_+1": ["Y2–O6 2.340 → 2.175", "Y1–O6 2.320 → 2.175", "Y3–O9 2.275 → 2.397", "Y2–O8 2.223 → 2.338", "Y4–O4 2.654 → 2.541", "O3–Y5 2.656 → 2.562"], "columns": "atom | place at x = 0, in Å from the defect's middle | move to x = 1, in Å | moments at x = 0 and 1, in μB | Bader charges likewise", "nearest_atoms": ["Al1 | 0.00 0.00 0.00 | -0.02 0.03 0.00 | 0.01 0.00 | 2.55 2.55", "O1 | 1.11 -0.98 1.06 | 0.00 0.01 0.01 | 0.02 0.02 | -1.59 -1.58", "O2 | 1.11 0.98 -1.06 | 0.06 -0.02 0.03 | 0.02 0.00 | -1.59 -1.60", "O3 | -0.97 -1.07 -1.16 | 0.05 -0.09 0.04 | 0.09 0.08 | -1.56 -1.56", "O4 | -0.97 1.07 1.16 | 0.04 -0.01 0.12 | 0.09 0.03 | -1.56 -1.59", "O5 | -1.76 -1.77 1.45 | -0.01 0.00 0.01 | 0.77 0.76 | -0.92 -0.92", "O6 | -1.76 1.77 -1.45 | 0.07 -0.10 0.00 | 0.77 0.00 | -0.92 -1.46", "Y1 | 0.10 2.34 -2.72 | -0.09 -0.02 0.07 | 0.01 0.00 | 2.24 2.23", "Y2 | -2.62 -0.02 -2.69 | 0.03 0.09 0.08 | 0.01 0.00 | 2.25 2.24", "Y3 | -2.64 2.67 0.40 | 0.06 -0.06 -0.13 | 0.00 0.00 | 2.23 2.23", "Y4 | 0.10 3.00 2.64 | -0.02 -0.04 -0.02 | 0.00 0.00 | 2.23 2.23", "Y5 | 0.10 -3.00 -2.64 | -0.02 0.01 0.02 | 0.00 0.00 | 2.23 2.23", "O7 | -3.62 3.77 -1.26 | -0.06 0.06 -0.01 | 0.07 0.00 | -1.44 -1.48", "O8 | -3.62 -1.49 -4.03 | 0.00 0.01 0.00 | 0.00 0.00 | -1.48 -1.49", "O9 | -4.10 3.92 1.61 | 0.01 -0.01 -0.02 | 0.00 0.00 | -1.49 -1.49"]}, "curves_in_HSE06": {"columns": "x | Q in u½Å | the cell's energy in eV above its own minimum, of Al_Y(+2) | of Al_Y(+1). Brackets mark a point that the curve leaves out, as one charge's electrons are changing their state there or before it, and a dash one that wasn't obtained.", "points": ["-1.74 | -4.52 | 2.599 | –", "-1.28 | -3.32 | 1.400 | –", "-0.84 | -2.18 | 0.602 | –", "-0.41 | -1.07 | 0.144 | (1.171)", "0.00 | 0.00 | 0.000 | (0.881)", "0.25 | 0.65 | 0.052 | 0.545", "0.50 | 1.30 | 0.204 | 0.248", "0.75 | 1.95 | 0.445 | 0.063", "1.00 | 2.60 | (0.742) | 0.000", "1.37 | 3.57 | (1.033) | 0.147", "1.75 | 4.54 | – | 0.610", "2.13 | 5.52 | – | 1.411", "2.51 | 6.52 | – | 2.612"]}, "host_crystal": {"primitive_cell_Å": ["5.3045 5.3045 5.3045", "5.3045 -5.3045 -5.3045", "-5.3045 5.3045 -5.3045"], "supercell_matrix": [[-1, 1, 0], [0, -1, 1], [1, 2, 1]], "nearest_image_Å": 15, "means_over_directions_in_r²SCAN": {"optical_permittivity": 3.75, "static_permittivity": 12.8, "mean_longitudinal_optical_phonon_meV": 74}, "masses_of_one_band_and_valley_in_HSE06": {"electron": {"density_of_states": 0.52, "harmonic_mean": 0.52}, "hole": {"density_of_states": 2.9, "harmonic_mean": 2.5}}}, "notes_on_the_results": {"notes_with_values_in_HSE06_unless_they_name_another_method": ["In HSE06 the carrier changes its orbital on the defect between the minima. The curves keep to one orbital, so barriers beyond that change are less sure.", "In r²SCAN the level lies outside the gap, so one of the two charges would give up its carrier to a band."]}, "run_times": ["HSE06 relaxation and search for lower electronic states in our DFT code, 3 runs (160 atoms): 36 to 47 s each on one H100.", "HSE06 in our DFT code: both charges' relaxations, the points of both curves, and the searches for lower electronic states (160 atoms): 314 s on one H100.", "HSE06 relaxation of the perfect supercell, and band edges in the primitive cell, in our DFT code (160 atoms): 20 s on one H200.", "HSE06 electron–phonon couplings with the band edges in our DFT code (160 atoms): 385 s on one H100.", "DD-r²SCAN in our DFT code: both charges' relaxations, the points of both curves, and the searches for lower electronic states (160 atoms): 391 s on one H100.", "DD-r²SCAN relaxation of the perfect supercell, and band edges in the primitive cell, in our DFT code (160 atoms): 20 s on one H200.", "HISS in our DFT code: both charges' relaxations, the points of both curves, and the searches for lower electronic states (160 atoms): 384 s on one H100.", "HISS relaxation of the perfect supercell, and band edges in the primitive cell, in our DFT code (160 atoms): 37 s on one H200.", "r²SCAN in our DFT code: both charges' relaxations, the points of both curves, and the searches for lower electronic states (160 atoms): 1,777 s on 32 vCPUs (AMD EPYC 9755).", "r²SCAN relaxation of the perfect supercell, and band edges in the primitive cell, in our DFT code (160 atoms): 18 s on 32 vCPUs (AMD EPYC)."]}